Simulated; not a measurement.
{"formula": "Cs2RbNp3O12", "space_group": "R-3m", "property": "orbital make-up of the electronic states", "method": {"name": "r²SCAN, with Löwdin's projections of the states", "program": "our DFT code", "known_error": "In our tests on 61 crystals, our DFT code and VASP agreed within 0.05 eV on a centre and 1 point on a share nine times in ten, but another choice of orbitals often changes a share by 10 to 60% of itself, and typically moves a centre by 0.1 eV, or by 0.3 for an early metal's d and 0.7 for a metal's p."}, "notes": ["Our DFT code projects the states on free atoms' orbitals, made orthogonal by Löwdin's method, and our own script averages over energy, so counts and shares are approximate.", "A shell's centre is the mean energy of the middle 80% of its filled states, over all its element's atoms, and its marks are the means around their 10% and 90% points. Its count includes its share of the bonds, so a formally empty shell has one too.", "What a shell has below the lowest energy that is counted, as in the 2s bands of N, O and F, is left out, so its count can be short.", "Energies are from the valence-band top, and states are counted down to −12 eV, or −17 for Cs 5p and Rb 4p. A shell may have gaps between its marks, so its centre is a mean and needn't be a level. Weight in a distant band can pull a mark far out, and the centre too.", "In reality the 5f states of Np are much changed by spin–orbit coupling and by correlation, which are left out, so their figures are only a rough guide.", "The shares of the highest filled and the lowest empty state are means over any states that are degenerate with them. Those within 0.3 eV can differ, since a flatter band nearby can outweigh that state.", "The rest of the states lies in shells that aren't named, such as most elements' outer s, or in no orbital, as between the atoms. Most metals' empty p shells aren't projected on, so their neighbours' counts and shares take in part of that weight.", "The empty d shell of Cs isn't projected on, so the other atoms' shares take in part of that weight.", "The d shell of Np is wide enough to take in part of the neighbours' states, so its weight in the filled states can be too high.", "These states are calculated without spin–orbit coupling, which would split Cs 5p and Rb 4p.", "The remaining notes are on the crystal's structure and ground state.", "Where empty 5f levels set the gap, that in r²SCAN can be far narrower than a hybrid functional's, and we haven't tested it against measurement.", "With spin–orbit coupling a gap in r²SCAN is usually too narrow, so it needn't be nearer the real one than the gap without."], "values": {"filled_shells": {"Cs 5p": {"electrons_per_atom": 5.9, "centre_eV": -6.55, "lower_mark_eV": -6.8, "upper_mark_eV": -6.0}, "Rb 4p": {"electrons_per_atom": 6.0, "centre_eV": -8.98, "lower_mark_eV": -9.1, "upper_mark_eV": -8.8}, "Np 6d": {"electrons_per_atom": 1.7, "centre_eV": -3.46, "lower_mark_eV": -4.3, "upper_mark_eV": -2.4}, "Np 5f": {"electrons_per_atom": 3.5, "centre_eV": -2.2, "lower_mark_eV": -3.2, "upper_mark_eV": -0.6}, "O 2p": {"electrons_per_atom": 4.4, "centre_eV": -2.34, "lower_mark_eV": -3.9, "upper_mark_eV": -0.5}}, "shares_within_0.3_eV_of_the_valence_band_top_percent": {"O 2p": 76, "Np 5f": 16, "the rest": 8}, "shares_within_0.3_eV_of_the_conduction_band_bottom_percent": {"Np 5f": 99, "O 2p": 1}, "shares_of_the_highest_filled_state_percent": {"O 2p": 72, "Np 5f": 18, "the rest": 10}, "shares_of_the_lowest_empty_state_percent": {"Np 5f": 100}}, "structure": {"cell": {"a": 8.02, "c": 18.553}, "sites": [["Cs", "6c", 0, 0, 0.3933], ["Rb", "3a", 0, 0, 0], ["Np", "9d", 0.5, 0, 0.5], ["O", "18h", 0.1271, 0.8729, 0.1485], ["O", "18h", 0.1402, 0.8598, 0.7377]], "relaxed_in": "r²SCAN", "starting_structure": "a calculated one from the Alexandria database"}, "ground_state": {"method": "r²SCAN", "program": "our DFT code", "energy_above_hull_meV_per_atom": 22, "magnetic_order": "none"}, "notes_on_the_results": {"notes": ["The highest energy at which Cs 5p holds most of the states is −6.23 eV, and the next band begins 1.90 eV above that. The highest energy at which Rb 4p holds most of the states is −8.88 eV, and the next band begins 1.95 eV above that."]}, "run_times": {"this_property": ["Our DFT code, r²SCAN single point with density of states (18 atoms, 4×4×4 k-mesh, 9×9×9 k-mesh for the density of states): 44 s on 16 vCPUs (Intel Xeon)."]}}